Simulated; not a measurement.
{"material": "amorphous Al₀.₈Sr₀.₂O₁.₀₂N₀.₂₅ on InP", "family": "amorphous insulators on silicon, germanium and other cubic channels", "design": {"channel": "InP", "host": "Al", "guest": "Sr", "share": 0.2, "nitrogen": 0.2}, "what": "one periodic stack of amorphous Al₀.₈Sr₀.₂O₁.₀₂N₀.₂₅ and InP(001), with two interfaces", "formula": "Al60In48Sr15N22O84P40", "method": "A stack is periodic, with two abrupt interfaces on InP(001), and has no native oxide, interlayer, hydrogen or fixed charge. Both of the channel's faces end in In. The insulator has just enough extra anions to take the electrons of the faces' cut bonds. The insulator was melted and quenched between the faces by the learned potential PET-MAD, with every mass set to 25 u, under restraints that keep the channel whole, its back bonds free of anions, the anions apart and the film unpolarised. Then r²SCAN relaxed it for up to about eight steps at one k-point, with the channel's inner planes held, and lined up the two sides by the potentials at their atoms. The insulator's edges are medians over 6 cells of the glass alone, which PET-MAD quenched and r²SCAN relaxed. They are from PBE0 with 1/ε∞ of exact exchange, in one snapshot of PET-MAD's zero-point and 300 K vibrations. The channel's edges are HSE06's at r²SCAN's lattice, with the valence edge raised as spin–orbit coupling raises r²SCAN's. The code is our DFT code, but for the channel's lattice and spin–orbit shift and the glass's ε∞, which are VASP's.", "check_against_measurements": {"summary": "This method failed its check, against internal photoemission from one group on 12 channels and photoemission from seven groups on silicon. Between channels, a change in the insulator's conduction edge over the channel's valence edge was 0.68 eV off (root mean square), where 0.5 was allowed and predicting no change gives 0.70. A change of insulator was 0.69 eV off for electrons, against 0.64, and 0.87 for holes, against 0.92. Without silica, both were about twice as far off as predicting no change. Against internal photoemission, the conduction edges of insulators other than silica lay 0.5 eV too low on silicon, on average, and 0.5 eV too high on germanium. Barriers for holes were 0.7 eV too high on average, and Al₂O₃'s and HfO₂'s on silicon 0.9 to 2.3 eV too high. Nine of the alloy channels weren't compared, SiGe among them. The channel's gap, which the barrier for electrons subtracts, is unchecked, as are the density, the permittivity and the bonds.", "properties": {}}, "caveats": ["The potential feels no long-range field, and it sets where the ions near the interface end up, and so the interface's dipole. Melting eight pairs again in r²SCAN moved their mean barriers by up to 0.7 eV, and the standard errors leave that out.", "A stack has a gap if r²SCAN gives it over 0.3 eV at its one k-point. The others are averaged in, and the mean is unsound if they are the majority.", "By our own rule, a cell is partly crystallised if its cations' strongest Bragg peak is over half a perfect crystal's. Glassy ones have 0.15 to 0.4 of it, and some lie between.", "The hybrid's gaps of these glasses can miss those of real films by about 2 eV either way. Silica's is 9.9 eV against a measured 8.9 (Afanas'ev and Stesmans, 2000)."], "against_photoemission": "This very pair wasn't compared. In the check's Al₂O₃ on InP, the insulator's conduction edge over the channel's valence edge is within 0.1 eV of one group's measured value, and the barrier for holes is 1.08 eV above what follows from that group's gap of the insulator. Nitrogen moves the valence edge, and this design may miss by another amount.", "this_stack": {"electron_barrier_ev": 2.006, "hole_barrier_ev": 2.157, "r2scan_gap_at_one_k_point_ev": 1.117}, "mean_of_all_stacks": {"electron_barrier_ev": 2.385, "hole_barrier_ev": 1.777, "percent_with_a_gap": 80.0}, "partly_crystallised": false, "strongest_bragg_peak_of_the_cations": 0.133, "mean_atom_of_the_channel_faces": {"bonds_to_insulator_anions": 2.062, "bonds_to_insulator_cations": 0.312, "bonds_along_the_face": 0.0, "share_with_under_four_bonds": 0.062}, "largest_force_left_ev_angstrom": 0.042, "quench_ps": 13.8, "structure_from_learned_potential": {"lattice_angstrom": [[11.81, 0.0, 0.0], [0.0, 11.81, 0.0], [0.0, 0.0, 34.188]], "sites_fractional": [["In", 0.003, 0.0106, 0.419], ["In", 0.2132, 0.23, 0.4307], ["In", 0.0099, 0.5354, 0.4462], ["In", 0.2383, 0.7092, 0.4373], ["In", 0.5277, 0.0297, 0.4328], ["In", 0.7362, 0.2274, 0.4392], ["In", 0.5394, 0.5396, 0.431], ["In", 0.7569, 0.7374, 0.439], ["P", 0.1118, 0.3831, 0.3914], ["P", 0.3719, 0.1258, 0.3917], ["P", 0.1263, 0.8582, 0.3895], ["P", 0.3767, 0.6218, 0.3892], ["P", 0.6326, 0.376, 0.3936], ["P", 0.8668, 0.1367, 0.3847], ["P", 0.6341, 0.8782, 0.3928], ["P", 0.8824, 0.625, 0.3933], ["In", 0.0017, 0.2568, 0.3447], ["In", 0.2499, 0.9952, 0.3472], ["In", 0.9978, 0.7476, 0.3452], ["In", 0.2474, 0.4942, 0.3468], ["In", 0.5009, 0.2547, 0.348], ["In", 0.7491, 0.9996, 0.3451], ["In", 0.5023, 0.756, 0.3476], ["In", 0.7526, 0.4976, 0.3475], ["P", 0.125, 0.125, 0.3023], ["P", 0.375, 0.375, 0.3023], ["P", 0.125, 0.625, 0.3023], ["P", 0.375, 0.875, 0.3023], ["P", 0.625, 0.125, 0.3023], ["P", 0.875, 0.375, 0.3023], ["P", 0.625, 0.625, 0.3023], ["P", 0.875, 0.875, 0.3023], ["In", 0.0, 0.0, 0.2591], ["In", 0.25, 0.25, 0.2591], ["In", 0.0, 0.5, 0.2591], ["In", 0.25, 0.75, 0.2591], ["In", 0.5, 0.0, 0.2591], ["In", 0.75, 0.25, 0.2591], ["In", 0.5, 0.5, 0.2591], ["In", 0.75, 0.75, 0.2591], ["P", 0.125, 0.375, 0.2159], ["P", 0.375, 0.125, 0.2159], ["P", 0.125, 0.875, 0.2159], ["P", 0.375, 0.625, 0.2159], ["P", 0.625, 0.375, 0.2159], ["P", 0.875, 0.125, 0.2159], ["P", 0.625, 0.875, 0.2159], ["P", 0.875, 0.625, 0.2159], ["In", 0.0, 0.25, 0.1727], ["In", 0.25, 0.0, 0.1727], ["In", 0.0, 0.75, 0.1727], ["In", 0.25, 0.5, 0.1727], ["In", 0.5, 0.25, 0.1727], ["In", 0.75, 0.0, 0.1727], ["In", 0.5, 0.75, 0.1727], ["In", 0.75, 0.5, 0.1727], ["P", 0.125, 0.125, 0.1295], ["P", 0.375, 0.375, 0.1295], ["P", 0.125, 0.625, 0.1295], ["P", 0.375, 0.875, 0.1295], ["P", 0.625, 0.125, 0.1295], ["P", 0.875, 0.375, 0.1295], ["P", 0.625, 0.625, 0.1295], ["P", 0.875, 0.875, 0.1295], ["In", 0.002, 0.9976, 0.0883], ["In", 0.2512, 0.2491, 0.0858], ["In", 0.0064, 0.4961, 0.0841], ["In", 0.2532, 0.7428, 0.0873], ["In", 0.5026, 0.002, 0.0866], ["In", 0.7588, 0.2429, 0.0851], ["In", 0.5046, 0.4934, 0.088], ["In", 0.7525, 0.754, 0.0856], ["P", 0.1275, 0.3634, 0.0388], ["P", 0.3887, 0.1354, 0.043], ["P", 0.116, 0.8614, 0.0476], ["P", 0.3741, 0.6112, 0.0457], ["P", 0.6291, 0.3709, 0.0429], ["P", 0.8972, 0.125, 0.0412], ["P", 0.6315, 0.8864, 0.0416], ["P", 0.8924, 0.6412, 0.0424], ["In", 0.0508, 0.2026, 0.9911], ["In", 0.258, 0.9832, 0.0159], ["In", 0.9867, 0.7841, 0.9909], ["In", 0.2611, 0.4863, 0.9979], ["In", 0.484, 0.2904, 0.9945], ["In", 0.7743, 0.0041, 0.9971], ["In", 0.5032, 0.7409, 0.0092], ["In", 0.742, 0.5255, 0.0114], ["Sr", 0.4417, 0.6692, 0.6571], ["O", 0.0416, 0.6108, 0.8108], ["Al", 0.1238, 0.7151, 0.8331], ["O", 0.6939, 0.4044, 0.6066], ["N", 0.0613, 0.8455, 0.8496], ["Al", 0.1278, 0.8371, 0.7445], ["O", 0.867, 0.5271, 0.4941], ["O", 0.034, 0.1666, 0.5279], ["N", 0.7025, 0.7113, 0.9049], ["Al", 0.9168, 0.0773, 0.7657], ["O", 0.4373, 0.0368, 0.8571], ["N", 0.8399, 0.2525, 0.486], ["O", 0.442, 0.2417, 0.5166], ["Al", 0.1838, 0.9628, 0.4843], ["Al", 0.1425, 0.2244, 0.6411], ["O", 0.0889, 0.4226, 0.7504], ["Al", 0.3653, 0.2296, 0.755], ["Al", 0.6257, 0.0839, 0.6037], ["O", 0.8141, 0.5197, 0.9549], ["Sr", 0.9552, 0.4848, 0.6945], ["Al", 0.3471, 0.8482, 0.5155], ["O", 0.7498, 0.3992, 0.751], ["O", 0.1987, 0.7724, 0.7877], ["O", 0.2646, 0.2516, 0.6154], ["Al", 0.7538, 0.8567, 0.9251], ["Al", 0.1092, 0.0169, 0.8434], ["Al", 0.8777, 0.6427, 0.5262], ["Al", 0.2992, 0.8284, 0.5966], ["Al", 0.5176, 0.1718, 0.6888], ["Al", 0.3787, 0.3584, 0.4989], ["O", 0.4157, 0.8793, 0.7642], ["Al", 0.3248, 0.1137, 0.8348], ["O", 0.7703, 0.5431, 0.6802], ["Al", 0.3121, 0.8616, 0.7993], ["O", 0.3567, 0.4738, 0.6492], ["O", 0.2196, 0.9599, 0.7364], ["N", 0.1837, 0.0875, 0.9708], ["Al", 0.3747, 0.3358, 0.6299], ["Al", 0.9489, 0.963, 0.6745], ["N", 0.6136, 0.6709, 0.4634], ["Al", 0.9476, 0.8784, 0.8147], ["O", 0.5754, 0.4697, 0.6847], ["O", 0.6843, 0.2165, 0.8892], ["O", 0.2501, 0.9848, 0.8198], ["O", 0.1526, 0.5732, 0.9621], ["Al", 0.1158, 0.7342, 0.5195], ["N", 0.9925, 0.0459, 0.7211], ["O", 0.6598, 0.9759, 0.9343], ["Sr", 0.4609, 0.9859, 0.9521], ["O", 0.5293, 0.0818, 0.6452], ["Al", 0.5517, 0.7227, 0.8865], ["O", 0.6614, 0.212, 0.6966], ["O", 0.3649, 0.8467, 0.99], ["Al", 0.356, 0.6258, 0.8484], ["Al", 0.5774, 0.1795, 0.518], ["N", 0.6178, 0.1271, 0.4701], ["O", 0.8681, 0.8279, 0.6865], ["N", 0.6039, 0.5604, 0.7641], ["Sr", 0.9993, 0.4845, 0.9316], ["N", 0.382, 0.4047, 0.9603], ["Al", 0.7721, 0.2941, 0.5796], ["O", 0.275, 0.9872, 0.5249], ["N", 0.602, 0.3626, 0.8248], ["O", 0.3149, 0.4719, 0.5312], ["O", 0.5553, 0.0845, 0.5586], ["Al", 0.1393, 0.3192, 0.7208], ["O", 0.8634, 0.2755, 0.6901], ["Al", 0.1547, 0.9773, 0.9342], ["O", 0.5462, 0.5256, 0.5537], ["Al", 0.3774, 0.9783, 0.7283], ["Al", 0.4296, 0.4322, 0.6945], ["N", 0.4511, 0.8553, 0.603], ["O", 0.4423, 0.6056, 0.8932], ["O", 0.59, 0.8687, 0.6831], ["O", 0.9876, 0.8367, 0.7641], ["O", 0.7939, 0.1619, 0.7665], ["O", 0.8554, 0.9104, 0.8933], ["O", 0.0446, 0.2855, 0.9357], ["O", 0.1235, 0.3941, 0.5547], ["O", 0.0112, 0.6716, 0.5502], ["O", 0.3644, 0.9359, 0.678], ["O", 0.285, 0.8552, 0.468], ["O", 0.6206, 0.6244, 0.6224], ["N", 0.7912, 0.5478, 0.8294], ["O", 0.7498, 0.8694, 0.7452], ["Al", 0.6699, 0.5022, 0.6451], ["Al", 0.899, 0.382, 0.5042], ["O", 0.4725, 0.315, 0.5942], ["O", 0.0964, 0.8874, 0.6691], ["Al", 0.7826, 0.1741, 0.6637], ["O", 0.0372, 0.3981, 0.4844], ["O", 0.0625, 0.0228, 0.8955], ["O", 0.2487, 0.7319, 0.6333], ["O", 0.4315, 0.2869, 0.6751], ["N", 0.1467, 0.6133, 0.482], ["Al", 0.6463, 0.6293, 0.572], ["Sr", 0.2473, 0.2428, 0.9216], ["O", 0.8965, 0.3447, 0.5575], ["Al", 0.917, 0.899, 0.5033], ["O", 0.2814, 0.9402, 0.9096], ["O", 0.042, 0.1994, 0.6057], ["Al", 0.6825, 0.5086, 0.7217], ["Al", 0.7288, 0.9076, 0.6949], ["O", 0.8443, 0.766, 0.8206], ["Al", 0.5663, 0.8875, 0.5667], ["O", 0.1478, 0.72, 0.7141], ["Al", 0.8969, 0.6228, 0.8], ["O", 0.5434, 0.1728, 0.9551], ["Sr", 0.1614, 0.5552, 0.5952], ["N", 0.378, 0.2386, 0.8096], ["O", 0.2455, 0.7712, 0.551], ["Al", 0.6138, 0.344, 0.8777], ["Sr", 0.8652, 0.7337, 0.62], ["Sr", 0.168, 0.3234, 0.8102], ["O", 0.4758, 0.8327, 0.9063], ["O", 0.1438, 0.0763, 0.4527], ["O", 0.4695, 0.4626, 0.4805], ["Al", 0.7416, 0.6842, 0.8496], ["N", 0.0679, 0.8766, 0.5055], ["O", 0.8449, 0.7693, 0.4966], ["Sr", 0.2084, 0.5812, 0.7578], ["Al", 0.1399, 0.0864, 0.7236], ["Al", 0.433, 0.5558, 0.5195], ["N", 0.2071, 0.21, 0.7475], ["N", 0.4517, 0.1131, 0.7339], ["O", 0.7999, 0.1365, 0.9555], ["Sr", 0.2582, 0.7266, 0.9344], ["Al", 0.458, 0.5121, 0.7648], ["O", 0.0326, 0.6363, 0.6465], ["O", 0.6584, 0.2902, 0.5441], ["Sr", 0.9027, 0.1482, 0.8941], ["Al", 0.9095, 0.1269, 0.5032], ["O", 0.1131, 0.3387, 0.6727], ["O", 0.6147, 0.4609, 0.9137], ["Al", 0.385, 0.9056, 0.8743], ["O", 0.4231, 0.37, 0.7444], ["Sr", 0.3572, 0.126, 0.5685], ["N", 0.6835, 0.9382, 0.5991], ["O", 0.2164, 0.6423, 0.8648], ["O", 0.7975, 0.0309, 0.6785], ["N", 0.9722, 0.0376, 0.814], ["O", 0.4483, 0.3562, 0.8819], ["Al", 0.444, 0.3711, 0.8285], ["Al", 0.1266, 0.7374, 0.664], ["Al", 0.8704, 0.7818, 0.7368], ["O", 0.1911, 0.1596, 0.855], ["Al", 0.2234, 0.9683, 0.6586], ["O", 0.4952, 0.8923, 0.5154], ["Sr", 0.5896, 0.7714, 0.7712], ["O", 0.8992, 0.0096, 0.4692], ["Al", 0.6928, 0.5809, 0.9348], ["Al", 0.7705, 0.2649, 0.7302], ["O", 0.4136, 0.6967, 0.5086], ["Al", 0.5512, 0.7557, 0.5007], ["O", 0.1772, 0.1043, 0.6723], ["Al", 0.8199, 0.0091, 0.5921], ["O", 0.3902, 0.5668, 0.7218], ["O", 0.8704, 0.6382, 0.7489], ["Al", 0.498, 0.9301, 0.6477], ["O", 0.873, 0.005, 0.542], ["Sr", 0.5927, 0.1508, 0.8019], ["Al", 0.1681, 0.4405, 0.5066], ["O", 0.2496, 0.3373, 0.4773], ["Sr", 0.0782, 0.0051, 0.5695], ["O", 0.3708, 0.7875, 0.8398], ["N", 0.3751, 0.5112, 0.812], ["Al", 0.0344, 0.2776, 0.5622], ["N", 0.7642, 0.1632, 0.6095], ["O", 0.6125, 0.6203, 0.9781], ["O", 0.7911, 0.6184, 0.5666], ["O", 0.6164, 0.753, 0.5474], ["Al", 0.6895, 0.4688, 0.7989], ["Al", 0.4606, 0.4658, 0.918], ["O", 0.599, 0.7239, 0.8382], ["Al", 0.6682, 0.132, 0.9319], ["O", 0.2392, 0.9616, 0.6087], ["Al", 0.9977, 0.8785, 0.897], ["Al", 0.576, 0.387, 0.5715], ["N", 0.0752, 0.8399, 0.9419], ["O", 0.9322, 0.9554, 0.621], ["O", 0.824, 0.8483, 0.9722]]}, "structure_after_r2scan": {"lattice_angstrom": [[11.81, 0.0, 0.0], [0.0, 11.81, 0.0], [0.0, 0.0, 34.188]], "sites_fractional": [["In", 0.9976, 0.0087, 0.4176], ["In", 0.2052, 0.2317, 0.4293], ["In", 0.002, 0.5387, 0.4457], ["In", 0.2337, 0.7077, 0.4378], ["In", 0.5197, 0.0275, 0.433], ["In", 0.7315, 0.2248, 0.4371], ["In", 0.5333, 0.5375, 0.429], ["In", 0.7483, 0.7393, 0.4366], ["P", 0.1074, 0.3862, 0.3905], ["P", 0.3672, 0.1272, 0.3914], ["P", 0.1227, 0.8564, 0.389], ["P", 0.3714, 0.6229, 0.3885], ["P", 0.6291, 0.3751, 0.3924], ["P", 0.8647, 0.1373, 0.3831], ["P", 0.6299, 0.8803, 0.3918], ["P", 0.8774, 0.6259, 0.3922], ["In", 0.0017, 0.2568, 0.3443], ["In", 0.2477, 0.9935, 0.3476], ["In", 0.996, 0.7462, 0.3447], ["In", 0.2461, 0.4933, 0.3467], ["In", 0.4985, 0.2526, 0.3479], ["In", 0.7481, 0.9986, 0.3446], ["In", 0.5003, 0.755, 0.3478], ["In", 0.7514, 0.4965, 0.3473], ["P", 0.125, 0.125, 0.3023], ["P", 0.375, 0.375, 0.3023], ["P", 0.125, 0.625, 0.3023], ["P", 0.375, 0.875, 0.3023], ["P", 0.625, 0.125, 0.3023], ["P", 0.875, 0.375, 0.3023], ["P", 0.625, 0.625, 0.3023], ["P", 0.875, 0.875, 0.3023], ["In", 0.0, 0.0, 0.2591], ["In", 0.25, 0.25, 0.2591], ["In", 0.0, 0.5, 0.2591], ["In", 0.25, 0.75, 0.2591], ["In", 0.5, 0.0, 0.2591], ["In", 0.75, 0.25, 0.2591], ["In", 0.5, 0.5, 0.2591], ["In", 0.75, 0.75, 0.2591], ["P", 0.125, 0.375, 0.2159], ["P", 0.375, 0.125, 0.2159], ["P", 0.125, 0.875, 0.2159], ["P", 0.375, 0.625, 0.2159], ["P", 0.625, 0.375, 0.2159], ["P", 0.875, 0.125, 0.2159], ["P", 0.625, 0.875, 0.2159], ["P", 0.875, 0.625, 0.2159], ["In", 0.0, 0.25, 0.1727], ["In", 0.25, 0.0, 0.1727], ["In", 0.0, 0.75, 0.1727], ["In", 0.25, 0.5, 0.1727], ["In", 0.5, 0.25, 0.1727], ["In", 0.75, 0.0, 0.1727], ["In", 0.5, 0.75, 0.1727], ["In", 0.75, 0.5, 0.1727], ["P", 0.125, 0.125, 0.1295], ["P", 0.375, 0.375, 0.1295], ["P", 0.125, 0.625, 0.1295], ["P", 0.375, 0.875, 0.1295], ["P", 0.625, 0.125, 0.1295], ["P", 0.875, 0.375, 0.1295], ["P", 0.625, 0.625, 0.1295], ["P", 0.875, 0.875, 0.1295], ["In", 0.0003, 0.9991, 0.0879], ["In", 0.2514, 0.2481, 0.0857], ["In", 0.0051, 0.4962, 0.0843], ["In", 0.2507, 0.7452, 0.0874], ["In", 0.5026, 0.0019, 0.0861], ["In", 0.7575, 0.2439, 0.0846], ["In", 0.5043, 0.4933, 0.0881], ["In", 0.7519, 0.7545, 0.0853], ["P", 0.1257, 0.3616, 0.0377], ["P", 0.3863, 0.1336, 0.0417], ["P", 0.1115, 0.8604, 0.0466], ["P", 0.3737, 0.6131, 0.0465], ["P", 0.624, 0.3694, 0.0418], ["P", 0.8928, 0.1224, 0.0395], ["P", 0.6296, 0.8852, 0.04], ["P", 0.89, 0.6393, 0.0403], ["In", 0.0515, 0.1918, 0.9914], ["In", 0.2548, 0.981, 0.0143], ["In", 0.9839, 0.7856, 0.989], ["In", 0.2654, 0.4882, 0.9986], ["In", 0.4796, 0.2884, 0.9927], ["In", 0.7699, 0.0016, 0.9944], ["In", 0.4967, 0.7428, 0.0079], ["In", 0.7281, 0.5309, 0.011], ["Sr", 0.4325, 0.6714, 0.6575], ["O", 0.0308, 0.6111, 0.8084], ["Al", 0.1128, 0.7141, 0.8315], ["O", 0.6785, 0.4025, 0.6038], ["N", 0.0512, 0.8461, 0.8473], ["Al", 0.117, 0.8355, 0.7435], ["O", 0.8552, 0.5301, 0.4921], ["O", 0.0239, 0.1679, 0.5261], ["N", 0.6947, 0.7075, 0.9023], ["Al", 0.9062, 0.0757, 0.7626], ["O", 0.4292, 0.0345, 0.8526], ["N", 0.8323, 0.2541, 0.4841], ["O", 0.4324, 0.239, 0.5101], ["Al", 0.1772, 0.9636, 0.4813], ["Al", 0.131, 0.2218, 0.6389], ["O", 0.072, 0.4195, 0.7475], ["Al", 0.3517, 0.2257, 0.7524], ["Al", 0.613, 0.0812, 0.6003], ["O", 0.7997, 0.5158, 0.9548], ["Sr", 0.9386, 0.4867, 0.6933], ["Al", 0.3381, 0.8505, 0.5133], ["O", 0.7326, 0.3945, 0.7478], ["O", 0.188, 0.771, 0.786], ["O", 0.2504, 0.2526, 0.6121], ["Al", 0.7462, 0.8534, 0.9227], ["Al", 0.0977, 0.0144, 0.8409], ["Al", 0.8636, 0.6467, 0.5238], ["Al", 0.2893, 0.8243, 0.5945], ["Al", 0.5049, 0.1676, 0.686], ["Al", 0.3662, 0.3586, 0.4963], ["O", 0.4033, 0.8742, 0.7611], ["Al", 0.3129, 0.1112, 0.8323], ["O", 0.7526, 0.5369, 0.678], ["Al", 0.3018, 0.8598, 0.7972], ["O", 0.3394, 0.469, 0.6459], ["O", 0.2073, 0.9572, 0.7335], ["N", 0.1831, 0.0836, 0.9682], ["Al", 0.3643, 0.3313, 0.6265], ["Al", 0.9373, 0.9605, 0.6714], ["N", 0.6039, 0.6726, 0.4597], ["Al", 0.9355, 0.8769, 0.8127], ["O", 0.5561, 0.4686, 0.681], ["O", 0.675, 0.2138, 0.8862], ["O", 0.2383, 0.984, 0.8165], ["O", 0.1543, 0.5789, 0.9648], ["Al", 0.1053, 0.7358, 0.5189], ["N", 0.981, 0.0436, 0.7176], ["O", 0.653, 0.9734, 0.9322], ["Sr", 0.4538, 0.9856, 0.9501], ["O", 0.5169, 0.078, 0.6421], ["Al", 0.5435, 0.72, 0.8842], ["O", 0.6484, 0.2084, 0.6933], ["O", 0.3592, 0.8455, 0.9873], ["Al", 0.3463, 0.6242, 0.846], ["Al", 0.5688, 0.1808, 0.5149], ["N", 0.6181, 0.1211, 0.4688], ["O", 0.8581, 0.8248, 0.6832], ["N", 0.5865, 0.5559, 0.7605], ["Sr", 0.9927, 0.468, 0.9571], ["N", 0.3763, 0.4027, 0.9584], ["Al", 0.7584, 0.2927, 0.5771], ["O", 0.2669, 0.9896, 0.5217], ["N", 0.5893, 0.359, 0.8223], ["O", 0.3041, 0.4703, 0.5295], ["O", 0.542, 0.0925, 0.5561], ["Al", 0.1236, 0.3174, 0.7178], ["O", 0.8509, 0.2713, 0.6871], ["Al", 0.1492, 0.9763, 0.9313], ["O", 0.5356, 0.5252, 0.5497], ["Al", 0.3648, 0.9737, 0.7255], ["Al", 0.4118, 0.4291, 0.6915], ["N", 0.4414, 0.849, 0.6007], ["O", 0.4327, 0.604, 0.8909], ["O", 0.5783, 0.8641, 0.6799], ["O", 0.9761, 0.8368, 0.7619], ["O", 0.7822, 0.1589, 0.7635], ["O", 0.8461, 0.906, 0.8902], ["O", 0.0393, 0.2785, 0.9367], ["O", 0.1098, 0.3949, 0.5542], ["O", 0.9924, 0.6854, 0.5484], ["O", 0.3522, 0.9306, 0.6751], ["O", 0.2809, 0.8587, 0.4649], ["O", 0.6025, 0.6204, 0.6195], ["N", 0.7776, 0.5459, 0.8243], ["O", 0.7381, 0.8647, 0.7418], ["Al", 0.6538, 0.4999, 0.6423], ["Al", 0.8873, 0.3849, 0.5029], ["O", 0.4553, 0.3178, 0.5887], ["O", 0.0847, 0.8841, 0.6643], ["Al", 0.7702, 0.1702, 0.6605], ["O", 0.0259, 0.4016, 0.4836], ["O", 0.0535, 0.0223, 0.8935], ["O", 0.2388, 0.7266, 0.6309], ["O", 0.4216, 0.2838, 0.6711], ["N", 0.1377, 0.6138, 0.4818], ["Al", 0.6348, 0.6267, 0.5698], ["Sr", 0.2413, 0.2449, 0.9198], ["O", 0.8839, 0.3449, 0.556], ["Al", 0.909, 0.8998, 0.5007], ["O", 0.2752, 0.9406, 0.906], ["O", 0.0289, 0.1983, 0.6041], ["Al", 0.6624, 0.5011, 0.7184], ["Al", 0.7176, 0.9027, 0.6916], ["O", 0.8332, 0.7635, 0.8177], ["Al", 0.5564, 0.8786, 0.5647], ["O", 0.1373, 0.7215, 0.7122], ["Al", 0.8867, 0.6207, 0.7968], ["O", 0.5378, 0.1721, 0.9524], ["Sr", 0.1675, 0.5233, 0.6044], ["N", 0.3652, 0.2364, 0.8068], ["O", 0.237, 0.7751, 0.548], ["Al", 0.6032, 0.3421, 0.8753], ["Sr", 0.8713, 0.7325, 0.6145], ["Sr", 0.152, 0.3188, 0.8075], ["O", 0.4706, 0.8324, 0.9037], ["O", 0.1381, 0.0769, 0.4497], ["O", 0.454, 0.4641, 0.4772], ["Al", 0.7322, 0.68, 0.8468], ["N", 0.0606, 0.877, 0.5013], ["O", 0.8332, 0.7721, 0.4935], ["Sr", 0.1903, 0.5791, 0.7561], ["Al", 0.128, 0.0835, 0.7207], ["Al", 0.4197, 0.5559, 0.5167], ["N", 0.1929, 0.2086, 0.7443], ["N", 0.4366, 0.1098, 0.7305], ["O", 0.7935, 0.1347, 0.953], ["Sr", 0.2514, 0.7253, 0.932], ["Al", 0.4405, 0.5083, 0.7617], ["O", 0.0261, 0.6289, 0.6458], ["O", 0.6476, 0.2935, 0.5405], ["Sr", 0.9017, 0.1587, 0.8944], ["Al", 0.8994, 0.1271, 0.5014], ["O", 0.1037, 0.3403, 0.6693], ["O", 0.6053, 0.4591, 0.911], ["Al", 0.3803, 0.9041, 0.8717], ["O", 0.4058, 0.3664, 0.7409], ["Sr", 0.3448, 0.1296, 0.5639], ["N", 0.6719, 0.9373, 0.5945], ["O", 0.2081, 0.6435, 0.8624], ["O", 0.7849, 0.0266, 0.6751], ["N", 0.9622, 0.0361, 0.8107], ["O", 0.4369, 0.3547, 0.8798], ["Al", 0.4312, 0.3686, 0.8263], ["Al", 0.1175, 0.7347, 0.6621], ["Al", 0.861, 0.7803, 0.7338], ["O", 0.1798, 0.1581, 0.8526], ["Al", 0.2119, 0.9651, 0.6554], ["O", 0.4865, 0.891, 0.5134], ["Sr", 0.5783, 0.7664, 0.7685], ["O", 0.8916, 0.0113, 0.4667], ["Al", 0.6829, 0.5785, 0.933], ["Al", 0.7569, 0.2607, 0.727], ["O", 0.4016, 0.696, 0.5044], ["Al", 0.5401, 0.7539, 0.4976], ["O", 0.1672, 0.1017, 0.6694], ["Al", 0.8082, 0.0078, 0.589], ["O", 0.3715, 0.5626, 0.7188], ["O", 0.8654, 0.6369, 0.7455], ["Al", 0.4854, 0.9271, 0.645], ["O", 0.8648, 0.0046, 0.5393], ["Sr", 0.5848, 0.1482, 0.8028], ["Al", 0.1564, 0.4421, 0.5067], ["O", 0.2351, 0.3371, 0.4766], ["Sr", 0.0697, 0.0047, 0.5669], ["O", 0.3635, 0.7867, 0.8373], ["N", 0.3626, 0.5086, 0.8095], ["Al", 0.0216, 0.2774, 0.5609], ["N", 0.7516, 0.1607, 0.6063], ["O", 0.6009, 0.6205, 0.9758], ["O", 0.7795, 0.6176, 0.5647], ["O", 0.6057, 0.7478, 0.5439], ["Al", 0.6742, 0.4659, 0.7956], ["Al", 0.452, 0.4643, 0.9159], ["O", 0.5897, 0.7198, 0.8357], ["Al", 0.6622, 0.1291, 0.9292], ["O", 0.2312, 0.9592, 0.6057], ["Al", 0.9886, 0.8785, 0.895], ["Al", 0.5635, 0.3875, 0.5679], ["N", 0.0692, 0.8405, 0.9394], ["O", 0.9211, 0.9547, 0.6177], ["O", 0.8195, 0.8459, 0.9693]]}, "definitions": "The barrier for holes is the channel's valence edge less the insulator's, and that for electrons is the insulator's conduction edge less the channel's. By our own rule, the glass's valence edge passes over one filled level for every 20 anions, which in oxides usually puts it 0.2 to 0.7 eV under the highest, and with nitrogen can put it further. Its conduction edge passes over up to as many empty levels that are spread over fewer than ten atoms.", "run_times": ["r²SCAN and HSE06 on the channel's crystal in our DFT code (8 atoms): 28 s on 16 vCPUs (AMD EPYC).", "melt, quench and vibrations of the glass with PET-MAD, 6 runs (125 atoms): 2,870 to 3,798 s each on 4 vCPUs (AMD EPYC).", "r²SCAN relaxation of the glass in our DFT code, 6 runs (125 atoms): 158 to 760 s each on 16 vCPUs (AMD EPYC, Intel Xeon).", "levels of the glass in our DFT code, once with HSE06 and twice with dielectric-dependent PBE0, 6 runs (125 atoms): 199 to 516 s each on 16 vCPUs (AMD EPYC, Intel Xeon).", "melt and quench of the insulator on the channel with PET-MAD, 10 runs (269 atoms): 1,172 to 1,693 s each on 16 vCPUs (AMD EPYC, Intel Xeon).", "r²SCAN relaxation of the stack in our DFT code, 10 runs (269 atoms): 198 to 366 s each on 16 vCPUs (AMD EPYC, Intel Xeon)."]}